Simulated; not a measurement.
{"formula": "LuCo5P3", "space_group": "Pnma", "property": "relaxed structure and formation energy", "method": {"name": "r²SCAN", "program": "dft", "known_error": "On magnetic metals in our tests, it missed measured formation enthalpies by 0.08 eV per atom and volumes by 2% on average. Its competing phases and elements may have used any of our builds. Put on one zero, their energies agreed within 0.13 meV per atom in nine of ten, but about one magnetic run in fifty ended in another state."}, "notes": ["A learned potential took the relaxation's first steps, and DFT finished it. No distortion of lower symmetry was looked for, except any that an order of spins or orbitals brings, so the crystal may be unstable against one.", "The hull is built from a list of measured and predicted phases of these elements, in the same method. Most of those were relaxed by a learned potential and then loosely by DFT, which in a few left the potential's cell as it was.", "In our tests the cohesive energies of 22 transition metals missed by 0.4 eV per atom on average, and a compound carries its elements' errors in proportion.", "The states at the Fermi level are averaged over about 0.1 eV.", "A label such as Co1 counts that element's sites, in the structure's order.", "The formation energy is relative to hcp Lu (ferromagnetic in r²SCAN, unlike the real metal; the moments lower that metal by about 25 meV per Lu atom), ferromagnetic fcc Co (lower in r²SCAN than its usual form) and black P (measured enthalpies usually start from red P or else from white P, which lies higher).", "r²SCAN puts the magnetic metals Cr, Fe and Co too low in energy beside many of their compounds, so one that has been made can seem unstable, most of all where that element is among its competing phases. In our tests, the formation energies of CoSb, Co₂P, Zr₂Co, HfCo₂, FeGe, FeSi and Cr₃Si lay about 0.1 to 0.2 eV per atom above measured ones, but those of Pt's alloys with Cr or Fe (CrPt₃, FePt, FePt₃ and Fe₃Pt) lay about as far below.", "r²SCAN can give a metal moments that are too large, or that the real one lacks, and can choose the wrong order."], "caution": "Some of these results are doubtful; see the notes after them.", "structure": {"cell": {"a": 11.594, "b": 3.612, "c": 10.123}, "sites": [["Lu", "4c", 0.2021, 0.25, 0.0811], ["Co", "4c", 0.1757, 0.25, 0.7781], ["Co", "4c", 0.1987, 0.25, 0.3823], ["Co", "4c", 0.4326, 0.25, 0.9658], ["Co", "4c", 0.4867, 0.25, 0.5936], ["Co", "4c", 0.4906, 0.25, 0.2129], ["P", "4c", 0.1146, 0.25, 0.5799], ["P", "4c", 0.3671, 0.25, 0.768], ["P", "4c", 0.3913, 0.25, 0.3994]], "relaxed_in": "r²SCAN", "before_relaxation": {"source": "a calculated one from the Materials Project", "space_group": "Pnma", "cell": {"a": 11.664, "b": 3.612, "c": 10.222}, "sites": [["Lu", "4c", 0.2033, 0.25, 0.0828], ["Co", "4c", 0.1765, 0.25, 0.7791], ["Co", "4c", 0.1986, 0.25, 0.3829], ["Co", "4c", 0.4314, 0.25, 0.967], ["Co", "4c", 0.4867, 0.25, 0.5931], ["Co", "4c", 0.4899, 0.25, 0.2162], ["P", "4c", 0.113, 0.25, 0.5818], ["P", "4c", 0.3697, 0.25, 0.7689], ["P", "4c", 0.3904, 0.25, 0.3997]]}}, "values": {"formation_energy_eV_per_atom": -0.778, "energy_above_hull_meV_per_atom": 0, "cohesive_energy_eV_per_atom": 5.01, "band_gap_eV": 0.0, "states_at_fermi_level_per_eV_per_atom": 0.3, "unenhanced_sommerfeld_coefficient_mJ_per_K2_per_mol_of_atoms": 0.71, "density_g_per_cm3": 8.81, "volume_Å3_per_atom": 11.78, "magnetic_order": "ferrimagnetic", "kind_of_order_is_decided_in_this_method": false, "net_moment_μB_per_formula_unit": 0.99, "dimensions_of_bonding": 3, "is_polar": false, "nearest_neighbours_Å": {"Co–P": 2.13, "Lu–P": 2.74}, "neighbours": {"Lu": "6 P (2 at 2.74, 2 at 2.79 and 2 at 2.80 Å), 12 Co at 2.84 to 3.60 Å and 2 Lu at 3.61 Å [LuP₆ trigonal prism; 2 more P at 3.61 to 3.70 Å]", "Co1 and Co2": "4 P at 2.13 to 2.32 Å, 5 Co at 2.51 to 2.72 Å and 3 Lu at 2.94 to 3.08 Å [CoP₄ tetrahedron, angles 102 to 113°]", "Co3": "4 P (1 at 2.14, 1 at 2.16 and 2 at 2.21 Å), 7 Co at 2.49 to 2.71 Å and 1 Lu at 2.92 Å [CoP₄ tetrahedron, angles 98 to 114°]", "Co4": "4 P (1 at 2.25, 1 at 2.26 and 2 at 2.29 Å), 5 Co (1 at 2.55, 2 at 2.64 and 2 at 2.68 Å) and 3 Lu (2 at 2.84 and 1 at 3.06 Å) [CoP₄ tetrahedron, angles 104 to 112°]", "Co5": "5 P (1 at 2.21, 2 at 2.45 and 2 at 2.56 Å), 8 Co at 2.59 to 2.72 Å and 1 Lu at 3.22 Å", "P1": "7 Co (5 at 2.13 to 2.23 and 2 at 2.56 Å) and 2 Lu at 2.79 Å", "P2 and P3": "7 Co at 2.14 to 2.45 Å and 2 Lu at 2.74 to 2.80 Å"}, "lowest_mixture_of_other_formulas": [{"formula": "Lu2Co12P7", "space_group": "P-6", "share_of_atoms": 0.636, "formation_energy_eV_per_atom": -0.731, "structure_is_from": "the Materials Project"}, {"formula": "Lu5Co19P12", "space_group": "P-62m", "share_of_atoms": 0.364, "formation_energy_eV_per_atom": -0.838, "structure_is_from": "the Materials Project"}], "energy_above_that_mixture_meV_per_atom": -8}, "notes_on_the_results": {"notes": ["Through its 6 P, Lu shares faces with 2 Lu, edges with 12 Co, and corners with 18 Co. Through their 4 P, Co1, Co2 and Co4 each share edges with 3 Lu and 5 Co, and corners with 2 Lu and 14 Co (Co–P–Co 102 to 147°). Through its 4 P, Co3 shares edges with 1 Lu and 7 Co, and corners with 6 Lu and 10 Co (Co–P–Co 104 to 137°). Through its 5 P, Co5 shares edges with 2 Lu and 10 Co, and corners with 6 Lu and 10 Co (Co–P–Co 117 to 140°).", "Learned potentials relaxed some other structures of this formula and put them higher, and DFT didn't calculate them. The nearest is in space group Cmcm, and is estimated to lie about 115 meV per atom higher.", "The relaxed crystal is itself among the listed phases, one from the Materials Project, and the Materials Project or the COD lists a sample in its space group.", "The magnetic order is undecided, since the lowest states are too close to rank with confidence.", "In its magnetic order, a distortion shifts atoms by up to 0.03 Å, which is averaged out in the structure that is given."]}, "run_times": {"relaxation_and_ground_state": ["The learned potential PET-OMat, first guess at the structure, which DFT may not use (36 atoms): 17 s on 4 vCPUs (Intel Xeon).", "r²SCAN single point (36 atoms, 24 k-points, spin-polarised): 2.3 min on 4 vCPUs (Intel Xeon).", "r²SCAN single point, 77 runs: from 12 s (36 atoms, 84 k-points, light settings) to 4.7 min (72 atoms, 45 k-points, spin-polarised, light settings) on 16 vCPUs, summing to 2.0 h.", "r²SCAN single point (36 atoms, 84 k-points, spin-polarised, light settings): 58 s on 32 vCPUs (AMD EPYC).", "r²SCAN relaxation, 4 runs (36 atoms, spin-polarised): from 53 s (96 k-points, 6 steps) to 5.5 min (96 k-points, 5 steps) on 16 vCPUs, summing to 11 min.", "r²SCAN single point, 2 runs (36 atoms, 84 k-points, spin-polarised, light settings): 8.5 to 11 min each on 16 vCPUs (Intel Xeon).", "r²SCAN single point (36 atoms, 84 k-points, spin-polarised, light settings): 11 min on 32 vCPUs (Intel Xeon).", "r²SCAN single point with band energies (36 atoms, 240 k-points, bands at 165 k-points, spin-polarised): 8.1 min on 16 vCPUs (Intel Xeon).", "Together these used 48 vCPU-hours."]}}